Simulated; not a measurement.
{"formula": "Zr2FeRu5B2", "space_group": "P4/mbm", "property": "orbital make-up of the electronic states", "method": {"name": "r²SCAN, with Löwdin's projections of the states", "program": "our DFT code", "known_error": "In our tests on 61 crystals, our DFT code and VASP agreed within 0.05 eV on a centre and 1 point on a share nine times in ten, but another choice of orbitals often changes a share by 10 to 60% of itself, and typically moves a centre by 0.1 eV, or by 0.3 for an early metal's d and 0.7 for a metal's p."}, "notes": ["Our DFT code projects the states on free atoms' orbitals, made orthogonal by Löwdin's method, and our own script averages over energy, so counts and shares are approximate.", "A shell's centre is the mean energy of the middle 80% of its filled states, over all its element's atoms, and its marks are the means around their 10% and 90% points. Its count includes its share of the bonds, so a formally empty shell has one too.", "Energies are from the Fermi level, and states are counted down to −12 eV, or −17 for Zr 4d and B 2p. A shell may have gaps between its marks, so its centre is a mean and needn't be a level. Weight in a distant band can pull a mark far out, and the centre too.", "Densities of states are of both spins, and are converged to about 5%, except beside narrow peaks and in dips. Those at the Fermi level are averaged over about 0.1 eV, so beside a steep edge they take in its tail.", "The rest of the states lies in shells that aren't named, such as most elements' outer s, or in no orbital, as between the atoms. Most metals' empty p shells aren't projected on, so their neighbours' counts and shares take in part of that weight.", "The remaining notes are on the crystal's structure and ground state.", "r²SCAN can give a metal moments that are too large, or that the real one lacks, and can choose the wrong order."], "values": {"filled_shells": {"Zr 4d": {"electrons_per_atom": 2.9, "centre_eV": -2.76, "lower_mark_eV": -5.5, "upper_mark_eV": -0.7}, "Fe 3d": {"electrons_per_atom": 6.4, "centre_eV": -3.33, "lower_mark_eV": -4.9, "upper_mark_eV": -1.2}, "Ru 4d": {"electrons_per_atom": 7.3, "centre_eV": -2.67, "lower_mark_eV": -5.2, "upper_mark_eV": -0.7}, "B 2p": {"electrons_per_atom": 2.5, "centre_eV": -4.04, "lower_mark_eV": -5.9, "upper_mark_eV": -1.2}}, "states_at_the_fermi_level_per_eV_per_atom": 0.43, "mean_states_per_eV_per_atom_in_ranges_from_the_fermi_level": {"−1.5 to 0 eV": 0.92, "−0.3 to 0 eV": 0.58, "0 to 0.3 eV": 0.34, "0 to 1.5 eV": 0.52}, "shares_at_the_fermi_level_percent": {"Ru 4d": 67, "Zr 4d": 11, "Fe 3d": 7, "B 2p": 4, "the rest": 11}, "states_at_the_fermi_level_per_eV_per_atom_of_its_element": {"Zr 4d": 0.24, "Fe 3d": 0.3, "Ru 4d": 0.58, "B 2p": 0.085}}, "structure": {"cell": {"a": 9.285, "c": 3.065}, "sites": [["Zr", "4g", 0.1756, 0.6756, 0], ["Fe", "2a", 0, 0, 0], ["Ru", "2c", 0, 0.5, 0.5], ["Ru", "8j", 0.0706, 0.214, 0.5], ["B", "4g", 0.3757, 0.8757, 0]], "relaxed_in": "r²SCAN", "starting_structure": "a calculated one from the Materials Project"}, "ground_state": {"method": "r²SCAN", "program": "our DFT code", "energy_above_hull_meV_per_atom": 0, "magnetic_order": "antiferromagnetic"}, "notes_on_the_results": {"notes": ["Within 1.5 eV of the Fermi level the density of states, per eV and atom and averaged over about 0.1 eV, is highest (1.29) at the lower end of that range. Within 1.5 eV of the Fermi level it is lowest (0.32) at +0.20 eV."]}, "run_times": {"this_property": ["Our DFT code, r²SCAN single point with density of states (20 atoms, 192 k-points, 1,029-point k-mesh for the density of states, spin-polarised): 1.9 min on 16 vCPUs (AMD EPYC)."]}}